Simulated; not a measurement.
{"formula": "LaFeRuGe2", "space_group": "I-4m2", "property": "Mössbauer parameters", "of": {"nucleus": "99Ru"}, "method": {"name": "r²SCAN", "program": "dft", "known_error": "In our tests its isomer shifts missed 11 measured ones by 0.06 mm/s on average, of a range of 1.9."}, "notes": ["The parameters are for atoms at rest. Velocities are for the γ ray of 89.4 keV. The coupling is eQVzz, for the excited level's tabulated quadrupole moment Q of +231 mb (Stone, IAEA, INDC(NDS)-0833, 2021).", "The hyperfine field rests on the calculated magnetic order, leaves out its orbital and dipolar parts, which can be as large, and isn't given as a value. In our tests on two oxides, with parallel spins, it was 0.9 and 2.9 times the measured one.", "The isomer shift is against Ru metal, from the density at the nucleus by a straight line that is fitted to the measured shifts of 11 sites. Four of those are complex ions, which we calculated in salts of our own choice. We haven't compared this nucleus's calculated couplings with measured ones.", "The gradients are those of the magnetic state, whose order, uneven filling of the orbitals or slight distortion can give a site a gradient or an asymmetry that the structure's symmetry forbids.", "The remaining notes are on the crystal's structure and ground state.", "r²SCAN puts the magnetic metals Cr, Fe and Co too low in energy beside many of their compounds, so one that has been made can seem unstable, most of all where that element is among its competing phases.", "r²SCAN can give a metal moments that are too large, or that the real one lacks, and can choose the wrong order."], "caution": "The crystal's structure or ground state is in some doubt; see the notes after the results.", "structure": {"cell": {"a": 4.105, "c": 10.953}, "sites": [["La", "2a", 0, 0, 0], ["Fe", "2c", 0, 0.5, 0.25], ["Ru", "2d", 0, 0.5, 0.75], ["Ge", "4e", 0, 0, 0.3741]], "relaxed_in": "r²SCAN", "starting_structure": "a calculated one from the Alexandria database"}, "values": {"sites": {"Ru": {"isomer_shift_mm_per_s": -0.43, "quadrupole_coupling_mm_per_s": -0.12, "Vzz_1e21_V_per_m2": -1.58, "asymmetry": 0.26, "Vzz_axis": "at 51° to its shortest bond (to Ge)", "contact_hyperfine_field_T": null}}}, "ground_state": {"method": "r²SCAN", "program": "dft", "energy_above_hull_meV_per_atom": 51, "magnetic_order": "antiferromagnetic"}, "notes_on_the_results": {"notes": ["At Ru the calculation gives a contact hyperfine field of size 1.8 T.", "By Löwdin's projections, Ru's d orbitals hold 7.49 electrons, and dxy + dx²−y² − (dxz + dyz)/2 − dz² is −0.03, with z along the axis of Vzz. These counts move charge from anions to cations, so they compare only between sites with like neighbours, and to about 0.03 electron. A positive imbalance makes Vzz more positive, but uneven p orbitals, which aren't counted, often outweigh it.", "The remaining notes are on the crystal's structure and ground state.", "In its magnetic order, a distortion strains the crystal by up to 0.4%, which is averaged out in the structure that is given."]}, "run_times": {"this_property": ["r²SCAN single point with electric field gradients, 2 runs (10 atoms, spin-polarised): 2.0 min (1,152 k-points) and 3.1 min (2,160 k-points) on 16 vCPUs (AMD EPYC).", "r²SCAN single point (10 atoms, 540 k-points, spin-polarised): 81 s on 16 vCPUs (AMD EPYC).", "Together these used 1.7 vCPU-hours."]}}